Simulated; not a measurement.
{"formula": "Bi3Se4", "space_group": "R-3m", "property": "dilute substitutional solute", "of": {"solute": "As"}, "method": {"name": "r²SCAN+rVV10 supercell, relaxed in a fixed cell and corrected for its strain", "program": "dft", "known_error": "In pure non-magnetic metals, plain r²SCAN missed 22 measured heats of solution by 0.13 eV on average and up to 0.5, 32 changes of volume by 0.6 Å³ and up to 3.8, with transition metals' the worst, and 18 bindings with a vacancy by 0.07 eV and up to 0.2, and all three heats at saturation were 0.3 to 0.7 eV too high; no compound was checked."}, "notes": ["One atom of As took the place of one of Se or Bi in a supercell of 49 atoms that repeats every 11.4 Å, and the atoms were relaxed in the fixed cell. Each of four unlike sites was calculated.", "An element's sites are numbered in the order in which the structure lists them.", "The values leave out spin–orbit coupling."], "structure": {"cell": {"a": 4.325, "c": 37.706}, "sites": [["Bi", "3a", 0, 0, 0], ["Bi", "6c", 0, 0, 0.4281], ["Se", "6c", 0, 0, 0.1313], ["Se", "6c", 0, 0, 0.2905]], "relaxed_in": "r²SCAN+rVV10", "starting_structure": "a calculated one from the Materials Project"}, "values": {"replaces": "Se", "site": ["Se", "6c", 0, 0, 0.2905], "heat_of_solution_from_its_element_eV": -0.46, "chemical_potential_of_the_replaced_atom_for_that_heat_from_its_element_eV": -0.73, "heat_of_solution_at_saturation_eV": -0.37, "change_of_volume_Å3_per_solute_atom": -8.1}, "ground_state": {"method": "r²SCAN+rVV10", "program": "dft", "energy_above_hull_meV_per_atom": 76, "magnetic_order": "none"}, "notes_on_the_results": {"notes": ["Its heat of solution on Se2 is −0.46 eV, counted from grey As (space group R-3m), so dissolving it gives off heat. By these energies the host lies above a mixture of other phases, and so can't grow in equilibrium. The conditions that those would set stand in for its growth, with a chemical potential, counted from the element at 0 K, of −0.73 eV for Se. The heat would be −0.42 eV on Se1, 0.86 eV on Bi2 and 0.90 eV on Bi1. At saturation the heat on Se2 is −0.37 eV, with chemical potentials, counted from the elements at 0 K, of −0.09 eV for As and −0.73 eV for Se, in equilibrium with elemental Bi, solid Bi₂Se₃ from the Materials Project and solid BiAs (structure by analogy). That heat depends on how stable solid BiAs really is, for which only a predicted structure was used. With little or no cost even then, it may dissolve far beyond the dilute limit, or form a compound that isn't listed. The host lies 76 meV per atom above its competing phases of other formulas, and is taken as level with them for the chemical potentials, which is a convention: setting them by the host and some of those phases could move a heat by many times that much.", "With the As on Se2, relaxing moves the nearest atoms: 6 Bi by 0.08 Å inwards on average. The As ends 0.02 Å off the site, and as nearest neighbours has 6 Bi at 2.87 to 3.12 Å. By the cell's stress and the host's bulk modulus, each atom of As would shrink the crystal by 8.1 Å³, or 28% of a mean atom's volume. This state has no moments, and no run started with one on the solute.", "On Se1 the As would change the volume by −8.0 Å³, and has 3 Bi at 2.82 Å. On Bi2 it would change the volume by −10.5 Å³, and has 6 Se at 2.52 to 3.27 Å. On Bi1 it would change the volume by −10.2 Å³, and has 6 Se at 2.55 to 3.10 Å.", "No site between the atoms was calculated. Each cell was relaxed again after the As had been pushed 0.3 Å off its place, so that no symmetry could hold it. That lowered the cell's energy by 0.03 eV for the lone As on Bi1, and the results above are for that form. A lower form may still have been missed. Zero-point motion and the entropy of vibrations are left out."]}, "run_times": {"this_property": ["Choice of a supercell: 3 s on 16 vCPUs (AMD EPYC).", "r²SCAN+rVV10 single point (7 atoms, 840 k-points): 48 s on 16 vCPUs (AMD EPYC).", "r²SCAN+rVV10 single point, 7 runs: from 34 s (7 atoms, 840 k-points) to 4.8 min (49 atoms, 120 k-points) on 16 vCPUs (AMD EPYC), summing to 18 min.", "r²SCAN+rVV10 relaxation in a fixed cell, 13 runs (49 atoms, 18 k-points): from 57 s (5 steps) to 2.2 min (9 steps) on 16 vCPUs (AMD EPYC), summing to 20 min.", "Together these used 11 vCPU-hours.", "Its runs, timed or not, include those on the perfect crystal, but not any shared ones behind its elements' energies and its competing phases."]}}